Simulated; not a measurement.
{"formula": "Ta2CN", "space_group": "P4/mmm", "property": "barrier to an atom's migration", "of": {"atom": "N", "mechanism": "vacancy", "path": "the easiest"}, "method": {"name": "a search for hops in the learned potential PET-MAD, which gave no path to be calculated in r²SCAN", "program": "UPET 0.3.1 and ASE 3.30", "known_error": "Nonmetals' vacancies in metals weren't tested against measurements, but plain r²SCAN missed 15 measured barriers of other vacancies by 0.12 eV on average."}, "notes": ["Within one search, any second potential only recalculates the energies, with no atom moved, and its figures aren't given here.", "The values leave out spin–orbit coupling."], "structure": {"cell": {"a": 3.129, "c": 4.434}, "sites": [["Ta", "1a", 0, 0, 0], ["Ta", "1d", 0.5, 0.5, 0.5], ["C", "1b", 0, 0, 0.5], ["N", "1c", 0.5, 0.5, 0]], "relaxed_in": "r²SCAN", "starting_structure": "an ordered model of a disordered alloy, made by putting other elements into a structure from the Materials Project or the Crystallography Open Database and relaxing it with the learned potential PET-OMat"}, "values": {"barrier_eV": null}, "ground_state": {"method": "r²SCAN", "program": "dft", "energy_above_hull_meV_per_atom": 178, "magnetic_order": "none"}, "notes_on_the_results": {"notes": ["No barrier is given, since the perfect crystal is unstable in the learned potential PET-MAD: relaxed from small random shifts, its atoms end up to 0.1 Å from their sites, and its energy falls by 22 meV per atom, which is too far for the search to follow hops between those sites. That rests on structures that the potential relaxed and DFT didn't.", "The remaining notes are on the crystal's structure and ground state.", "Another structure of this formula, one from the Materials Project in space group I4_1/amd, lies 20 meV per atom below the crystal."]}, "run_times": {"this_property": ["The learned potential PET-MAD, relaxations and nudged elastic bands for a vacancy's hops, unfinished (63 atoms): 14 s on 16 vCPUs (AMD EPYC)."]}}